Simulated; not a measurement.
{"formula": "Ag4TeO5", "space_group": "C2/c", "property": "electronic permittivity and Born charges", "method": {"name": "HSE06 perturbation theory, with the ions held, on the structure from r²SCAN", "program": "dft", "known_error": "In our tests of HSE06 on 19 crystals without moments, the electronic permittivity was typically 2% from the measured one, and at worst 35% too low."}, "notes": ["The structure's stability wasn't tested in HSE06.", "The values leave out spin–orbit coupling.", "The remaining notes are on the crystal's structure and ground state.", "r²SCAN puts Cu's and Ag's filled d levels too high, so such a compound's gap is typically 0.8 to 1.5 eV too narrow, and can close."], "caution": "Some of these results are doubtful; see the notes after them.", "values": {"electronic_permittivity": null, "refractive_index": null, "principal_refractive_indices": null, "birefringence": null, "reflectance_below_the_gap": null, "electronic_polarisability_Å3_per_formula_unit": null, "electronic_permittivity_tensor": null, "born_charges_e": null}, "structure": {"cell": {"a": 16.045, "b": 6.242, "c": 11.338, "beta": 105.26}, "sites": [["Ag", "4c", 0.25, 0.25, 0], ["Ag", "4e", 0, 0.0795, 0.25], ["Ag", "8f", 0.0625, 0.2319, 0.0284], ["Ag", "8f", 0.0914, 0.3669, 0.754], ["Ag", "8f", 0.2017, 0.1, 0.2306], ["Te", "8f", 0.1499, 0.2761, 0.4947], ["O", "8f", 0.0581, 0.4355, 0.3926], ["O", "8f", 0.0884, 0.1491, 0.6004], ["O", "8f", 0.124, 0.0316, 0.3888], ["O", "8f", 0.1813, 0.4819, 0.1028], ["O", "8f", 0.2392, 0.37, 0.4065]], "relaxed_in": "r²SCAN", "starting_structure": "a calculated one from the Materials Project"}, "ground_state": {"method": "r²SCAN", "program": "dft", "energy_above_hull_meV_per_atom": 10, "magnetic_order": "none"}, "notes_on_the_results": {"notes": ["The numbers that follow are only as calculated, and are too unsure to count as results. The response to a field didn't converge with the k-points of our usual mesh, and no finer one was run.", "Electronic permittivity ε∞, with the ions held: 5.11 along b, and from 4.95 to 5.06 in the plane of a and c, with a mean of 5.04. Well below the gap and above the vibrations, the mean gives a refractive index of 2.245, and the birefringence is 0.036.", "Born charges in e, as means over directions, with their range over an element's sites: Ag +1.19 to +1.47, Te +5.04, O −2.28 to −1.99.", "Where the gap without exact exchange is narrow or closed, as it is here, HSE06's electronic permittivity can be far off.", "The remaining notes are on the crystal's structure and ground state.", "The ground state's band edges weren't searched for again with spin–orbit coupling, so its gap with that may be too wide."]}, "run_times": {"this_property": ["HSE06 single point (40 atoms, 16 k-points): 54 s on 16 vCPUs (AMD EPYC).", "HSE06 DFPT permittivity and Born charges with their ground state (40 atoms, 16 k-points): 51 min on 32 vCPUs (AMD EPYC).", "Together these used 27 vCPU-hours."]}}